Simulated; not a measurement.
{"formula": "Ba2ZrTiO6", "space_group": "Fm-3m", "property": "band gap's change with temperature", "method": {"name": "the non-adiabatic theory of Allen, Heine and Cardona, with r²SCAN's electrons and harmonic phonons from displaced atoms in a supercell, and a learned potential's thermal expansion", "program": "VASP 6.6.1, with our DFT code for the Born charges, the electronic permittivity and the expansion's effect on the gap; UPET 0.3.1 for the learned potentials; phonopy 4.13.0 to test the phonons; and our own scripts for the force constants, the longest polar waves, Fröhlich's estimate and the expansion", "known_error": "In our tests on tetrahedral group IV, III–V and II–VI semiconductors, 12 slopes near 300 K were typically 12% off measurement, mostly too gentle, and 15 zero-point shifts 40% off (most against the values in Miglio et al., arXiv:2011.12765), mostly too large in size, but other crystals may err far more: in LiH the method missed nearly all of the gap's measured fall from 0 to 300 K."}, "notes": ["Each shift, and each change of the cell, is from the static crystal, whose atoms are at rest. A band edge's shift is positive upward in energy. The edges' wave vectors are the ground state's, and a real or warm crystal may order its valleys otherwise. Excitons, spin–orbit coupling and the phonons' anharmonicity are left out.", "The thermal expansion is by the quasi-harmonic approximation to first order, in the learned potential PET-OMAD, on a structure that the potential relaxed and DFT didn't. Its strains are put on the cell that is given, and DFT gives their effect on the gap.", "Such potentials' expansions are typically 10 to 20% off measurement, and sometimes far more.", "The phonons were calculated in one supercell, of 80 atoms and with one wave vector for its electrons, and interpolated to a mesh of 14×14×14, with a correction for longer polar waves.", "A broadening of the levels by 20 meV leaves the polar phonons' part of the slope unsure by about 20%, and usually too steep.", "Fröhlich's binding, αħω, is what the field of the polar phonons alone would give a carrier at its band edge, and is only for comparison. Its mass is the square of the mean of √m over directions and over the edge's bands, a polar phonon's energy from the edge.", "The gap at 300 K is the ground state's gap plus the shift, so it has that gap's error.", "The remaining notes are on the crystal's structure and ground state.", "The gap in r²SCAN is typically 20 to 30% too narrow, by our tests."], "values": {"slope_at_300_K_meV_per_K": -0.23, "zero_point_shift_meV": -412, "shift_at_300_K_meV": -433, "change_from_0_to_300_K_meV": -21, "band_gap_at_300_K_in_r²SCAN_eV": 2.38, "by_vibrations_at_a_fixed_lattice": {"slope_at_300_K_meV_per_K": -0.13, "zero_point_shift_meV": -392, "shift_at_300_K_meV": -395}, "by_thermal_expansion": {"slope_at_300_K_meV_per_K": -0.09, "zero_point_shift_meV": -20, "shift_at_300_K_meV": -38}, "valence_edge_at_a_fixed_lattice": {"at": "Γ", "slope_at_300_K_meV_per_K": 0.21, "zero_point_shift_meV": 245, "shift_at_300_K_meV": 272}, "conduction_edge_at_a_fixed_lattice": {"at": "Γ", "slope_at_300_K_meV_per_K": 0.08, "zero_point_shift_meV": -147, "shift_at_300_K_meV": -123}, "frohlich_coupling": {"hole": 3.3, "electron": 2.3}, "frohlich_binding_meV": {"hole": 264, "electron": 179}, "frohlich_mass_m_e": {"hole": 1.9, "electron": 0.87}, "mean_electronic_permittivity": 5.1, "mean_static_permittivity": null, "mean_polar_phonon_meV": 79, "mean_phonon_meV": 37, "rms_displacement_along_one_axis_pm": {"O": {"0 K": 5.9, "300 K": 8.2}, "Ti": {"0 K": 3.8, "300 K": 6.0}, "Zr": {"0 K": 3.2, "300 K": 5.5}, "Ba": {"0 K": 3.5, "300 K": 7.4}}, "volume_change_in_a_learned_potential_percent": {"0 K": 0.67, "300 K": 1.25}}, "measured": ["Measured on Ba2ZrTiO6 (alloy, Pm-3m): band gap 3.3 eV (diffuse reflectance)."], "structure": {"cell": {"a": 8.191}, "sites": [["Ba", "8c", 0.25, 0.25, 0.25], ["Zr", "4a", 0, 0, 0], ["Ti", "4b", 0.5, 0.5, 0.5], ["O", "24e", 0.2573, 0, 0]], "relaxed_in": "r²SCAN", "starting_structure": "a calculated one from the Open Quantum Materials Database"}, "ground_state": {"method": "r²SCAN", "program": "our DFT code", "energy_above_hull_meV_per_atom": 1, "band_gap_eV": 2.81, "magnetic_order": "none"}, "notes_on_the_results": {"notes": ["A second learned potential, PET-MAD, gives its own expansion, likewise of a structure that it relaxed, which moves the gap by −19 meV at 0 K and −36 meV at 300 K, with a slope of −0.088 meV/K.", "Halving that mesh moves the shifts at 0 and 300 K by 15 and 17 meV, and the slope by 0.03 meV/K.", "In VASP's runs for the vibrations, the gap between the wave vectors of the ground state's edges is 2.82 eV before any shift.", "The static permittivity comes out at about 87, but a soft vibration makes it too large to be sure of, so it isn't among the values."]}, "run_times": {"this_property": ["Our DFT code, r²SCAN single point, 8 runs (10 atoms): from 5 s to 8 s (both of those: 7×7×7 k-mesh) on 4 vCPUs (AMD EPYC), summing to 52 s.", "Our DFT code, r²SCAN DFPT permittivity and Born charges with their ground state (10 atoms, 5×5×5 k-mesh, further k-points of its own for the field's response): 17 s on 4 vCPUs (AMD EPYC).", "The learned potential PET-OMAD, relaxation, and quasi-harmonic phonons in supercells (10-atom unit cell): 57 s on 4 vCPUs (AMD EPYC).", "Our DFT code, r²SCAN single point with band energies, 7 runs (10 atoms, 4×4×4 k-mesh, bands at 22 k-points): 7 s each on 4 vCPUs (AMD EPYC), summing to 49 s.", "The learned potential PET-MAD, relaxation, and quasi-harmonic phonons in supercells (10-atom unit cell): 64 s on 4 vCPUs (AMD EPYC)."]}}